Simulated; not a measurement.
{"formula": "PtO2", "space_group": "P6_3mc", "property": "point defect", "of": {"defect": "interstitial Li"}, "method": {"name": "HSE06 supercell at one k-point, with the atoms held where r²SCAN+rVV10 left them after a search in PBEsol, and corrected for its size", "program": "VASP 6.6.1, with our DFT code for the band gap and the permittivities, and pydefect 0.10.1 for the correction"}, "notes": ["Charges from +1 to −1 were calculated, in a supercell of 72 atoms whose images lie 10.3 Å apart. There, at one mean-value k-point, away from Γ, VASP relaxed nine defect structures with PBEsol, and then, with r²SCAN+rVV10, the best at each charge that the defect held. A relaxation stops, often at its first step in the second functional, once it is predicted to gain under 4 meV more in the first or 8 meV in the second, and that gain is counted. One that runs out of steps may have up to 50 meV left. The size correction (after Kumagai and Oba) uses a static permittivity of 3.7 to 12.9 by axis.", "Only its likeliest places were calculated, so a lower one may have been missed. Only the nearest neighbours are listed, so longer bonds may be left out.", "In such a compound of Pt, HSE06's gap may be too wide as well as too narrow, and the levels' depths err with it.", "The remaining notes are on the crystal's structure and ground state.", "In our tests on compounds of Rh, Ir, Pd, Pt or Au with oxygen or a halogen, the gap in r²SCAN+rVV10 was typically 30 to 50% narrower than HSE06's, which may itself be too wide."], "values": {"host_band_gap_eV": 3.04, "stable_charges": [1, 0], "further_charges_may_be_stable": true, "transition_levels": [{"charges": "+1/0", "above_valence_band_eV": 2.56, "below_conduction_band_eV": 0.48}]}, "structure": {"cell": {"a": 3.118, "c": 8.246}, "sites": [["Pt", "2b", "1/3", "2/3", 0], ["O", "2a", 0, 0, 0.1133], ["O", "2b", "1/3", "2/3", 0.387]], "relaxed_in": "r²SCAN+rVV10", "starting_structure": "a calculated one from the Materials Project"}, "ground_state": {"method": "r²SCAN+rVV10", "program": "our DFT code", "energy_above_hull_meV_per_atom": 73, "magnetic_order": "none"}, "notes_on_the_results": {"notes": ["VASP then ran HSE06 on two of the defect's structures and on the perfect cell, with the atoms held. Those are the states that were stable in r²SCAN or might become so, and the hybrid hasn't tested any other charge. The valence-band top is the perfect cell's highest level, moved by r²SCAN's step from its k-point to the true top, and the gap of 3.0 eV is HSE06's by our DFT code. These values leave out spin–orbit coupling, which widens the ground state's gap by 0.02 eV.", "As the Fermi level rises through the gap, the defect's charge goes from +1 to 0. (+1/0) lies 2.56 eV above the valence-band top and 0.48 eV below the conduction-band bottom. No negative state was found to be stable in the gap (but no starting structure put a second electron into the first one's distortion).", "Counting from the valence-band top, the study from r²SCAN+rVV10's energies, in the same gap, has (+1/0) at 2.60 eV. That study's energy at a charge of 0 isn't plain r²SCAN's, whose self-interaction tends to spread a carrier. The trapped electron's energy is taken from its orbital, as calculated in the same structure without that carrier.", "At a charge of +1, it has 6 O at 2.06 to 2.20 Å and 1 Pt at 2.38 Å. At a charge of 0, with one unpaired electron and 60% of the atoms' spin on one Pt, it has 6 O at 2.10 to 2.18 Å and 1 Pt at 2.35 Å.", "With self-interaction taken out, the study in r²SCAN traps an electron 0.45 eV from the conduction-band bottom, at a charge of 0. Methods can differ by half an eV or more on such a carrier, even on one structure.", "The remaining notes are on the crystal's structure and ground state.", "The crystal lies 73 meV per atom above another structure of this formula, a measured one (COD 1530633) in space group Pnnm."], "on_the_method": {"known_error": "This sort of defect wasn't checked systematically, but donors' levels deeper than 0.1 eV were 0.3 eV from measured ones on average, and anion vacancies' 0.5 eV."}}, "run_times": {"this_property": ["Our DFT code, r²SCAN single point, 2 runs (6 atoms): 5 s (192 k-points) and 7 s (720 k-points) on 4 vCPUs (AMD EPYC).", "Our DFT code, r²SCAN single point with band energies, 3 runs (6 atoms, 192 k-points): from 6 s (bands at 30 k-points) to 8 s (bands at 89 k-points) on 4 vCPUs (AMD EPYC), summing to 20 s.", "Our DFT code, HSE06 single point with band energies (6 atoms, 192 k-points, bands at 5 k-points): 35 s on 16 vCPUs (Intel Xeon).", "Our DFT code, r²SCAN single point with band energies (6 atoms, 324 k-points, bands at 4 k-points): 9 s on 4 vCPUs (Intel Xeon).", "Our DFT code, r²SCAN DFPT Γ-point phonons, permittivity and Born charges with their ground state (6 atoms, 324 k-points, further k-points of its own for the field's response): 71 s on 4 vCPUs (Intel Xeon).", "pydefect, finite-size charge corrections, 17 runs: 2 to 4 s each on 4 vCPUs, summing to 41 s.", "Its runs, timed or not, include those on the perfect crystal, and the semilocal search for the defect's structures."]}}